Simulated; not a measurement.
{"formula": "VRh3Al2", "space_group": "P4/mmm", "property": "relaxed structure and formation energy", "method": {"name": "r²SCAN", "program": "dft", "known_error": "On magnetic metals in our tests, it missed measured formation enthalpies by 0.08 eV per atom and volumes by 2% on average. Its competing phases and elements may have used any of our builds. Put on one zero, their energies agreed within 0.13 meV per atom in nine of ten, but about one magnetic run in fifty ended in another state."}, "notes": ["A learned potential took the relaxation's first steps, and DFT finished it. No distortion of lower symmetry was looked for, except any that an order of spins or orbitals brings, so the crystal may be unstable against one.", "The hull is built from a list of measured and predicted phases of these elements, in the same method. Most of those were relaxed by a learned potential and then loosely by DFT, which in a few left the potential's cell as it was.", "In our tests the cohesive energies of 22 transition metals missed by 0.4 eV per atom on average, and a compound carries its elements' errors in proportion.", "The states at the Fermi level are averaged over about 0.1 eV.", "A label such as Rh1 counts that element's sites, in the structure's order.", "The formation energy is relative to bcc V, fcc Rh and fcc Al.", "Our list of phases has no other structure of this formula, so none was compared.", "r²SCAN can give a metal moments that are too large, or that the real one lacks, and can choose the wrong order."], "caution": "Some of these results are doubtful; see the notes after them.", "values": {"formation_energy_eV_per_atom": -0.901, "energy_above_hull_meV_per_atom": 24, "cohesive_energy_eV_per_atom": 5.6, "band_gap_eV": 0.0, "states_at_fermi_level_per_eV_per_atom": 0.36, "unenhanced_sommerfeld_coefficient_mJ_per_K2_per_mol_of_atoms": 0.85, "density_g_per_cm3": 8.55, "volume_Å3_per_atom": 13.38, "magnetic_order": "antiferromagnetic", "kind_of_order_is_decided_in_this_method": true, "net_moment_μB_per_formula_unit": 0.0, "dimensions_of_bonding": 3, "is_polar": false, "nearest_neighbours_Å": {"Rh–Al": 2.55, "V–Rh": 2.68}, "neighbours": {"V": "8 Rh at 2.68 Å and 4 V at 2.88 Å", "Rh1": "8 Al at 2.57 Å and 6 Rh (4 at 2.88 and 2 at 3.10 Å)", "Rh2": "4 Al at 2.55 Å, 4 V at 2.68 Å and 5 Rh (4 at 2.88 and 1 at 3.10 Å)", "Al": "8 Rh (4 at 2.55 and 4 at 2.57 Å) and 4 Al at 2.88 Å"}, "shortest_distances_of_other_pairs_Å": {"V–Al": 3.27}, "lowest_mixture_of_other_formulas": [{"formula": "RhAl", "space_group": "Pm-3m", "share_of_atoms": 0.667, "formation_energy_eV_per_atom": -1.167, "structure_is_from": "the Materials Project"}, {"formula": "VRh", "space_group": "Cmmm", "share_of_atoms": 0.333, "formation_energy_eV_per_atom": -0.442, "structure_is_from": "the Materials Project"}], "energy_above_that_mixture_meV_per_atom": 24}, "structure": {"cell": {"a": 2.882, "c": 9.668}, "sites": [["V", "1a", 0, 0, 0], ["Rh", "1d", 0.5, 0.5, 0.5], ["Rh", "2h", 0.5, 0.5, 0.1793], ["Al", "2g", 0, 0, 0.3386]], "relaxed_in": "r²SCAN", "before_relaxation": {"source": "a calculated one from the Alexandria database", "space_group": "P4/mmm", "cell": {"a": 2.883, "c": 9.837}, "sites": [["V", "1a", 0, 0, 0], ["Rh", "1d", 0.5, 0.5, 0.5], ["Rh", "2h", 0.5, 0.5, 0.1779], ["Al", "2g", 0, 0, 0.3379]]}}, "notes_on_the_results": {"notes": ["In its magnetic order, a distortion shifts atoms by up to 0.04 Å, which is averaged out in the structure that is given."]}, "run_times": {"relaxation_and_ground_state": ["The learned potential PET-OMat, first guess at the structure, which DFT may not use (6 atoms): 9 s on 4 vCPUs (AMD EPYC).", "r²SCAN single point, 10 runs: from 5 s (6 atoms, 588 k-points, light settings) to 19 s (6 atoms, 1,152 k-points, spin-polarised) on 4 vCPUs (AMD EPYC), summing to 2.1 min.", "r²SCAN single point, 10 runs (spin-polarised): from 9 s (12 atoms, 288 k-points, light settings) to 46 s (24 atoms, 288 k-points) on 16 vCPUs (AMD EPYC), summing to 3.5 min.", "r²SCAN relaxation, 5 runs (spin-polarised, 5 steps): from 6 s (6 atoms, 486 k-points) to 85 s (24 atoms, 288 k-points) on 16 vCPUs (AMD EPYC), summing to 3.5 min.", "r²SCAN single point with band energies (24 atoms, 288 k-points, bands at 156 k-points, spin-polarised): 60 s on 16 vCPUs (AMD EPYC).", "Together these used 2.3 vCPU-hours."]}}